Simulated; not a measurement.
{"formula": "Ta2NiRuSn2", "space_group": "I-42d", "property": "refractive index and optical absorption", "method": {"name": "r²SCAN by independent particles, moved to HSE06's gap, without excitons, local fields, phonons or spin–orbit coupling", "program": "dft", "known_error": "In our tests on 54 crystals with direct gaps over 1.2 eV, it missed the refractive index measured below the gap by 3% on average, while Abbe numbers were about a quarter too high, and absorption near the edge was often only half the measured."}, "notes": ["The onsets share the error of HSE06's gap. In our tests on eight compounds of Cr, Fe, Co or Ni without moments, HSE06's gap was always wider than the measured one, by 0.5 to 2.3 eV, about as much as it lay above plain r²SCAN's.", "The remaining notes are on the crystal's structure and ground state.", "In an intermetallic compound, boride, carbide or silicide of a transition metal, the gap in r²SCAN can be too wide as well as too narrow."], "structure": {"cell": {"a": 6.077, "c": 12.111}, "sites": [["Ta", "8d", 0.2524, 0.25, 0.125], ["Ni", "4a", 0, 0, 0], ["Ru", "4b", 0, 0, 0.5], ["Sn", "8d", 0.7621, 0.25, 0.125]], "relaxed_in": "r²SCAN", "starting_structure": "a calculated one from the Open Quantum Materials Database"}, "values": {"refractive_index_at_long_wavelengths": 4.5, "electronic_permittivity": 20.2, "refractive_index_at_589_nm": 6.63, "refractive_index_at_589_nm_by_polarisation": {"across c": 6.67, "along c": 6.56}, "birefringence_at_long_wavelengths": 0.005, "birefringence_at_589_nm": 0.111, "abbe_number": null, "onset_of_direct_absorption_at_1_per_μm_eV": 1.26, "onset_above_band_gap_eV": 0.62, "onset_of_direct_absorption_at_10_per_μm_eV": 1.81, "direct_absorption_at_589_nm_per_μm": 49, "efficiency_of_an_ideal_solar_cell_0.5_μm_thick_by_direct_absorption_percent": 12.9}, "ground_state": {"method": "r²SCAN", "program": "dft", "energy_above_hull_meV_per_atom": 0, "magnetic_order": "none"}, "notes_on_the_results": {"notes": ["Every transition is moved up by 0.24 eV, which makes the least direct gap 0.97 eV, as in HSE06. The band gap in HSE06 is 0.64 eV, and without phonons nothing is absorbed between the two.", "The transition across r²SCAN's least direct gap, at Γ, is forbidden or nearly so: its Kane energy 2|p|²/m is under 0.01 eV. The first transition at that point whose mean Kane energy is 1 eV or more lies 0.85 eV higher.", "Some polarisation reaches 1 per μm at 1.24 eV, and at 1.36 eV all of them do, a spread of 0.12 eV. By axis, it is first reached at 1.24 eV across c and 1.36 eV along c.", "Up to 8 eV, the mean ε₂, smoothed, has peaks of 32 at 2.7 eV and 15 at 5.4 eV.", "Light of 589 nm lies above the direct gap, so the index there is the real part of a complex one, which we haven't tested and which can change fast with the wavelength. The mean index doesn't rise from 656 nm to 486, where it is 6.17 and 5.09, so it has no Abbe number.", "Sunlight (AM1.5G) offers 61.1 mA/cm² above the band gap of 0.64 eV, of which a film 500 nm thick on a mirror, with no reflection at its front, absorbs 39.1 by direct transitions. With only the radiative loss of a perfect absorber with that gap, a film's efficiency would be 12.9%. With so indirect a gap a real film also absorbs with a phonon's help, as silicon does, and could be far more efficient."]}, "run_times": {"this_property": ["HSE06 single point with band energies (12 atoms, 75 k-points, bands at 5 k-points): 66 s on 16 vCPUs (AMD EPYC).", "r²SCAN single point with independent-particle optics, 2 runs (12 atoms, 147 k-points): 36 s (1 k-point for the optics, 57 empty bands) and 11 min (85 empty bands) on 4 vCPUs (AMD EPYC).", "Together these used 65 vCPU-minutes."]}}